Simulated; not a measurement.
{"formula": "In4SeS5", "space_group": "Pmmn", "property": "point defect", "of": {"defect": "S vacancy", "site": ["S", "8g", 0.004, 0.5639, 0.7522]}, "method": {"name": "r²SCAN+rVV10 supercell at one k-point, searched from several starting structures in PBEsol, corrected for its size, and set against HSE06's band edges", "program": "VASP 6.6.1, with our DFT code for the band edges and the permittivity, and pydefect 0.10.1 for the correction", "known_error": "Seven anion vacancies' levels were 0.6 eV from measured ones on average; formation energies were 0.5 eV off for Schottky and Frenkel pairs, nearly all in halides, and a like calculation of neutral oxygen vacancies was 0.8 eV off."}, "notes": ["Only the nearest neighbours are listed, so longer bonds may be left out."], "caution": "Some of these results are doubtful; see the notes after them.", "values": {"stable_charges": null, "transition_levels": null, "formation_energy_with_fermi_level_at_valence_band_top_eV": null, "formation_energy_with_fermi_level_in_mid_gap_eV": null}, "structure": {"origin_choice": 2, "cell": {"a": 7.76, "b": 10.235, "c": 6.12}, "sites": [["In", "4e", 0.25, 0.5095, 0.0135], ["In", "4f", 0.0015, 0.25, 0.5058], ["Se", "2a", 0.25, 0.25, 0.7854], ["S", "2b", 0.25, 0.75, 0.2382], ["S", "8g", 0.004, 0.5639, 0.7522]], "relaxed_in": "r²SCAN+rVV10", "starting_structure": "a calculated one from the Alexandria database"}, "ground_state": {"method": "r²SCAN+rVV10", "program": "our DFT code", "energy_above_hull_meV_per_atom": 69, "magnetic_order": "none"}, "notes_on_the_results": {"notes": ["By its imaginary polar vibration the perfect crystal would distort at 0 K, and these numbers are for the undistorted form.", "Charges from +4 to 0 were calculated, in a supercell of 60 atoms whose images lie 9.9 Å apart. There, at one mean-value k-point, away from Γ, VASP relaxed 15 defect structures with PBEsol, and then, with r²SCAN+rVV10, the best at each charge that the defect held. A relaxation stops, often at its first step in the second functional, once it is predicted to gain under 4 meV more in the first or 8 meV in the second, and that gain is counted. One that runs out of steps may have up to 50 meV left. The size correction (after Kumagai and Oba) uses a static permittivity taken as 11 to 123 by axis. In our DFT code's perturbation theory with r²SCAN a polar vibration is imaginary, at 33i cm⁻¹, so the crystal has no static permittivity of its own, and that vibration is taken as real and very soft. Of two sites it is on the one that is lowest at a charge of +2, by 1.89 eV in PBEsol. Its other charges were started only there, and on another site its levels may differ.", "The band edges are HSE06's, by our DFT code, 1.3 eV apart. Aligned by the mean electrostatic potential, HSE06's valence-band top lies 0.37 eV below r²SCAN+rVV10's, and its conduction-band bottom 0.09 eV above r²SCAN+rVV10's, whose gap is 0.81 eV with the supercell's settings. Unless it is said below, a deep level stays put while those edges move, so its depth changes by that edge's shift.", "The defect's levels aren't settled, since at a charge of +4 the whole cell rearranged. Started from the same rearrangement, the perfect supercell gains nothing that matters in PBEsol, so the rearrangement is the defect's own, and reaches too far for this cell.", "The study goes on without counting those runs of the defect, so none of the numbers below is settled. That leaves no calculated state at a charge of +4, though one there may be stable. It may lie far lower, so any formation energy below may be far too high, and any charge beyond those that were calculated is a guess. As the Fermi level rises through the gap, the defect's charge goes from +2 to +1, then 0. (+2/+1) is shallow: no deeper state of its electron was found, and a hydrogen-like model with a calculated band mass of 0.15 free-electron masses binds it by under 0.01 eV. (+1/0) is shallow: no deeper state of its electron was found, and a hydrogen-like model with a calculated band mass of 0.15 free-electron masses binds it by under 0.01 eV.", "At a charge of +2, one In atom nearby moves 1.1 Å away from the site, and then has 3 S at 2.41 to 2.52 Å and 1 Se at 2.57 Å.", "Formation energy, not settled: −0.87 eV with the Fermi level in mid-gap (−2.14 eV at the valence-band top and 0.38 eV at the conduction-band bottom), under the conditions of growth that favour the defect most, with a chemical potential, counted from the element at 0 K, of −0.92 eV for S, in equilibrium with solid In₂S₃ from the Materials Project, solid In₂Se₃ (structure by analogy) and solid InSe from the Materials Project. Under the conditions that favour it least, it costs 0.75 eV more. Where the energy is below zero, the defect would form until it had moved the Fermi level. These energies put the crystal 69 meV per atom above its competing phases of other formulas, so it is taken as level with them, which narrows the chemical potentials' range or fixes them.", "At a charge of +4 at least one starting structure didn't settle, or rearranged the whole cell, and is left out. No run was made at a negative charge, since the search stops where PBEsol shows no level of the defect's own for more electrons, so such a state isn't ruled out.", "These further numbers aren't settled. A state at a charge of +4 isn't counted, since the whole cell rearranged. If it is counted, then by r²SCAN+rVV10's own states, at +4, +2, +1 and 0, (+4/+2) lies 0.32 eV below the conduction-band bottom. The formation energy in mid-gap is then −1.50 eV, under the conditions of growth that favour the defect most.", "The remaining notes are on the crystal's structure and ground state.", "At its size, the gap in r²SCAN+rVV10 is typically 20 to 40% too narrow, by our tests, and can be under half the real one."]}, "run_times": {"this_property": ["Our DFT code, r²SCAN single point, 2 runs (20 atoms): 10 s (24 k-points) and 25 s (72 k-points) on 4 vCPUs (Intel Xeon).", "Our DFT code, r²SCAN single point with band energies, 2 runs (20 atoms, 48 k-points): 35 s (bands at 72 k-points) and 35 s (bands at 4 k-points) on 4 vCPUs.", "Our DFT code, HSE06 single point (20 atoms, 54 k-points): 2.8 min on 32 vCPUs (AMD EPYC).", "Our DFT code, r²SCAN single point with band energies (20 atoms, 54 k-points, bands at 4 k-points): 26 s on 4 vCPUs (AMD EPYC).", "Our DFT code, r²SCAN DFPT Γ-point phonons, permittivity and Born charges with their ground state (20 atoms, 48 k-points, further k-points of its own for the field's response): 16 min on 4 vCPUs (Intel Xeon 6975P-C).", "Our DFT code, r²SCAN DFPT Γ-point phonons with their ground state (20 atoms, 200 k-points): 9 s on one H100 GPU.", "pydefect, finite-size charge corrections, 19 runs: 2 to 10 s each on 4 vCPUs, summing to 72 s.", "Its runs, timed or not, include those on the perfect crystal, and any on an element, but not those behind its hull of competing phases."]}}